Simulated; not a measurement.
{"formula": "TiPd4Au", "space_group": "Cmme", "property": "electric field gradients and quadrupole couplings", "method": {"name": "r²SCAN", "program": "our DFT code", "known_error": "These runs use's own PAW data, which differ from the ground state's."}, "notes": ["The gradients are for atoms at rest. Vzz is the tensor's principal value of largest size. A coupling is the size of eQVzz/h, for the isotope's tabulated quadrupole moment Q (Stone, IAEA, INDC(NDS)-0833, 2021). A site's number counts its element's sites in the structure's order.", "Spin–orbit coupling is left out, which can move the gradients at and beside Au. In our tests it moved some heavy elements' by next to nothing, and Bi's in Bi₂Se₃ by over half."], "caution": "Some of these results are doubtful; see the notes after them.", "values": {"sites": {"Ti": {"Vzz_1e21_V_per_m2": 1.43, "asymmetry": 0.02, "isotope": "49Ti", "quadrupole_coupling_size_MHz": 8.56, "highest_NQR_line_MHz": 1.83}, "Pd1": {"Vzz_1e21_V_per_m2": 4.88, "asymmetry": 0.44, "isotope": "105Pd", "quadrupole_coupling_size_MHz": 77.9, "highest_NQR_line_MHz": 22.6}, "Pd2": {"Vzz_1e21_V_per_m2": 8.05, "asymmetry": 0.05, "isotope": "105Pd", "quadrupole_coupling_size_MHz": 128, "highest_NQR_line_MHz": 38.5}, "Pd3": {"Vzz_1e21_V_per_m2": 5.66, "asymmetry": 0.13, "isotope": "105Pd", "quadrupole_coupling_size_MHz": 90.4, "highest_NQR_line_MHz": 27.0}, "Au": {"Vzz_1e21_V_per_m2": -17.2, "asymmetry": 0.55, "Vzz_axis": "along b", "isotope": "197Au", "quadrupole_coupling_size_MHz": 228, "highest_NQR_line_MHz": 119}}}, "structure": {"cell": {"a": 5.625, "b": 7.82, "c": 8.337}, "sites": [["Ti", "4g", 0, 0.25, 0.1777], ["Pd", "4a", 0.25, 0, 0], ["Pd", "4g", 0, 0.25, 0.4926], ["Pd", "8l", 0.25, 0, 0.3316], ["Au", "4g", 0, 0.25, 0.8347]], "relaxed_in": "r²SCAN", "starting_structure": "a calculated one from the Alexandria database"}, "ground_state": {"method": "r²SCAN", "program": "our DFT code", "energy_above_hull_meV_per_atom": 50, "magnetic_order": "none"}, "notes_on_the_results": {"notes": ["By Löwdin's projections in our DFT code, Au's d orbitals hold 9.64 electrons, and dxy + dx²−y² − (dxz + dyz)/2 − dz² is −0.03, with z along the axis of Vzz. These counts move charge from anions to cations, so they compare only between sites with like neighbours, and to about 0.03 electron. A positive imbalance makes Vzz more positive, but uneven p orbitals, which aren't counted, often outweigh it.", "The gradient at Pd1, Pd2 and Pd3 is what is left of large parts that cancel. In our repeats of gradients over 0.3 × 10²¹ V/m² that passed our other checks, our DFT code's and VASP's sizes differed by over a quarter at 3 of 36 sites of Pd.", "The gradient at Au is less sure than the known error says. Those of linear gold(I) were 11 to 38% too small, and those of square-planar gold(III) up to 1.9 mm/s off, most of all where the measured one is near zero.", "At Ti, Pd1, Pd2 and Pd3, a coarser mesh of k-points may change the gradient by up to a quarter, or by 0.04 × 10²¹ V/m² where it is small."]}, "run_times": {"this_property": ["Our DFT code, r²SCAN single point with electric field gradients (12 atoms, 960 k-points): 72 s on 4 vCPUs (Intel Xeon).", "Our DFT code, r²SCAN single point with electric field gradients on a coarser k-mesh as a check (12 atoms, 500 k-points): 44 s on 4 vCPUs (Intel Xeon).", "Our DFT code, r²SCAN single point (12 atoms, 500 k-points): 11 s on 16 vCPUs (AMD EPYC).", "Together these used 11 vCPU-minutes."]}}